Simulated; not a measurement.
{"formula": "LaP3O9", "space_group": "C222_1", "property": "Seebeck coefficient against doping and temperature", "of": {"carriers": "electrons"}, "method": {"name": "Boltzmann equation at a constant relaxation time, on HSE06's bands with spin–orbit coupling, as our own script fitted them to its levels and r²SCAN's", "program": "The DFT code and BoltzTraP2 26.3.1"}, "notes": ["BoltzTraP2 interpolated the bands from 91 k-points that symmetry leaves distinct, and misses further points near the edges by about 1 meV.", "Each mass is that of one parabolic band with as many electrons and the same conductivity or Seebeck coefficient.", "The values without an axis are for grains of all orientations side by side.", "While one sign of carrier conducts, the coefficient depends on how the relaxation time changes with energy, and not on its length. The second set of values has scattering in proportion to the density of states, which in doped crystals missed measurements by more, nearly always falling short, and sometimes had the wrong sign.", "The highest power factor is sought among the dopings of 10¹⁷ to 10²¹ per cm³ that give the coefficient the carriers' own sign, and leave the Fermi level within 0.5 eV of the gap.", "Doping only moves the Fermi level in the static crystal's bands, which is crude at 10²¹ per cm³. Phonon drag and polarons are left out, and whether the crystal can be so doped or so heated isn't calculated.", "The remaining notes are on the crystal's structure and ground state.", "The gap in r²SCAN is typically 20 to 30% too narrow, by our tests."], "caution": "Some of these results are doubtful; see the notes after them.", "structure": {"cell": {"a": 8.678, "b": 11.314, "c": 7.424}, "sites": [["La", "4a", 0.1267, 0, 0], ["P", "4a", 0.7475, 0, 0], ["P", "8c", 0.0075, 0.3262, 0.451], ["O", "4b", 0, 0.3768, 0.25], ["O", "8c", 0.0231, 0.1976, 0.0438], ["O", "8c", 0.1384, 0.3916, 0.96], ["O", "8c", 0.15, 0.3725, 0.5356], ["O", "8c", 0.1563, 0.0194, 0.6658]], "relaxed_in": "r²SCAN", "starting_structure": "a measured one from the Crystallography Open Database"}, "values": {"net_doping_per_cm3": [1e+18, 1e+19, 1e+20, 1e+21], "seebeck_coefficient_microvolt_per_K": {"300 K": [-416, -224, -69, -6], "600 K": [-503, -306, -129, -28], "900 K": [-580, -383, -198, -64]}, "seebeck_coefficient_with_scattering_by_density_of_states_microvolt_per_K": {"300 K": [-370, -182, -38, 93], "600 K": [-453, -258, -80, 53], "900 K": [-527, -330, -144, 8]}, "seebeck_coefficient_by_axis_microvolt_per_K": {"a": {"300 K": [-418, -226, -71, -8], "600 K": [-506, -310, -132, -27], "900 K": [-582, -385, -199, -61]}, "b": {"300 K": [-416, -223, -68, 4], "600 K": [-501, -304, -126, -15], "900 K": [-575, -378, -192, -50]}, "c": {"300 K": [-415, -222, -68, -12], "600 K": [-502, -306, -128, -39], "900 K": [-582, -385, -201, -77]}}, "conductivity_over_relaxation_time_1e18_per_ohm_m_s": {"300 K": [0.051, 0.51, 4.8, 14], "600 K": [0.045, 0.45, 3.8, 11], "900 K": [0.026, 0.26, 2.2, 8.6]}, "conductivity_over_relaxation_time_by_axis_1e18_per_ohm_m_s": {"a": {"300 K": [0.05, 0.5, 4.8, 15], "600 K": [0.045, 0.45, 3.9, 12], "900 K": [0.027, 0.26, 2.3, 9.0]}, "b": {"300 K": [0.046, 0.46, 4.3, 11], "600 K": [0.041, 0.4, 3.4, 9.6], "900 K": [0.024, 0.23, 1.9, 7.2]}, "c": {"300 K": [0.056, 0.55, 5.1, 14], "600 K": [0.049, 0.48, 4.1, 12], "900 K": [0.029, 0.28, 2.4, 9.6]}}, "fermi_level_above_the_conduction_band_bottom_eV": {"300 K": [-0.06, 0.01, 0.13, 0.37], "600 K": [-0.18, -0.06, 0.1, 0.31], "900 K": [-0.35, -0.17, 0.02, 0.24]}, "conductivity_mass_in_electron_masses": {"300 K": [0.56, 0.56, 0.59, 2.1], "600 K": [0.62, 0.63, 0.74, 2.5], "900 K": [1.1, 1.1, 1.3, 3.3]}, "seebeck_mass_in_electron_masses": {"300 K": [0.55, 0.55, 0.51, 0.2], "600 K": [0.54, 0.54, 0.53, 0.47], "900 K": [0.65, 0.65, 0.68, 0.73]}, "highest_power_factor_over_relaxation_time_1e10_W_per_m_K2_s": {"300 K": 3.0, "600 K": 6.6, "900 K": 8.7}, "doping_at_that_power_factor_per_cm3": {"300 K": 3e+19, "600 K": 6e+19, "900 K": 1e+20}, "seebeck_coefficient_at_that_power_factor_microvolt_per_K": {"300 K": -140, "600 K": -160, "900 K": -179}, "gap_of_these_bands_eV": 7.5}, "ground_state": {"method": "r²SCAN", "program": "dft", "energy_above_hull_meV_per_atom": 0, "magnetic_order": "none"}, "notes_on_the_results": {"notes": ["The bands are r²SCAN's, corrected by a fit to HSE06's own levels at 50 k-points. Near the edges the fit misses a point that is left out of it by about 10 meV, on average.", "The bands have a gap of 7.50 eV, against a gap of 5.52 eV in r²SCAN with spin–orbit coupling. HSE06 places f bands only roughly, so these results would be unreliable if the narrow f bands of La lay near a band edge, which this calculation doesn't tell.", "Within 0.3 eV of their bottom, the conduction bands have minima at Γ (one valley).", "The remaining notes are on the crystal's structure and ground state.", "Learned potentials relaxed some other structures of this formula and put them higher, and DFT didn't calculate them, so one may still be lower."], "on_the_method": {"known_error": "In our only tests with gaps over 1 eV in r²SCAN, on three oxides and TiCoSb, whose gaps reach 2.2 eV, it fell short of all 14 measured coefficients, typically by a third."}}, "run_times": {"this_property": ["r²SCAN+SOC single point with band energies, 5 runs (26 atoms, 36 k-points): from 33 s (bands at 10 k-points) to 1.7 min (bands at 60 k-points) on 16 vCPUs (AMD EPYC), summing to 5.0 min.", "Gaussian-process model of a hybrid's correction to the bands, 4 runs: 1 to 2 s each on 4 vCPUs (AMD EPYC), summing to 6 s.", "HSE06+SOC single point with band energies, 7 runs (26 atoms, 3×3×3 k-mesh, bands at 6 k-points, light settings): 2.6 to 3.2 min each on 32 vCPUs (AMD EPYC), summing to 21 min.", "BoltzTraP2, band interpolation and Boltzmann transport (26 atoms, 48 bands, 91 irreducible k-points): 8 s on 4 vCPUs (AMD EPYC).", "BoltzTraP2, band interpolation and search for valleys (26 atoms, 48 bands, 91 irreducible k-points): 2 s on 4 vCPUs (AMD EPYC).", "Together these used 12 vCPU-hours."]}}